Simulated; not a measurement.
{"formula": "Ca2Ir5Si4", "space_group": "Fmmm", "property": "Mössbauer parameters", "of": {"nucleus": "193Ir"}, "method": {"name": "r²SCAN", "program": "dft", "known_error": "These runs use's own PAW data, which differ from the ground state's."}, "notes": ["Spin–orbit coupling is left out, which can move the gradients at and beside Ir. In our tests it moved some heavy elements' by next to nothing, and Bi's in Bi₂Se₃ by over half."], "structure": {"cell": {"a": 5.624, "b": 9.756, "c": 13.852}, "sites": [["Ca", "8i", 0, 0, 0.3762], ["Ir", "4a", 0, 0, 0], ["Ir", "8e", 0.25, 0.25, 0], ["Ir", "8f", 0.25, 0.25, 0.25], ["Si", "16m", 0, 0.1601, 0.1291]], "relaxed_in": "r²SCAN", "starting_structure": "a calculated one from the Alexandria database"}, "values": {"sites": {"Ir1": {"isomer_shift_mm_per_s": -0.02, "quadrupole_splitting_mm_per_s": 0.4, "Vzz_1e21_V_per_m2": 2.6, "asymmetry": 0.04, "Vzz_axis": "along b"}, "Ir2": {"isomer_shift_mm_per_s": -0.24, "quadrupole_splitting_mm_per_s": 3.13, "Vzz_1e21_V_per_m2": 19.7, "asymmetry": 0.44, "Vzz_axis": "along c"}, "Ir3": {"isomer_shift_mm_per_s": 0.48, "quadrupole_splitting_mm_per_s": -3.13, "Vzz_1e21_V_per_m2": -18.6, "asymmetry": 0.76, "Vzz_axis": "along a"}}, "mean_isomer_shift_mm_per_s": 0.09}, "ground_state": {"method": "r²SCAN", "program": "dft", "energy_above_hull_meV_per_atom": 96, "magnetic_order": "none"}, "notes_on_the_results": {"notes": ["The parameters are for atoms at rest. Velocities are for the γ ray of 73 keV. The splitting has the sign of eQVzz, for the ground level's tabulated quadrupole moment Q of +751 mb (Stone, IAEA, INDC(NDS)-0833, 2021). A site's number counts its element's sites in the structure's order.", "By Löwdin's projections in the DFT code, Ir1's d orbitals hold 8.12 electrons, and dxy + dx²−y² − (dxz + dyz)/2 − dz² is +0.20, with z along the axis of Vzz; Ir2's d orbitals hold 8.17 electrons, and dxy + dx²−y² − (dxz + dyz)/2 − dz² is −0.05, with z along the axis of Vzz; Ir3's d orbitals hold 8.19 electrons, and dxy + dx²−y² − (dxz + dyz)/2 − dz² is +0.23, with z along the axis of Vzz. These counts move charge from anions to cations, so they compare only between sites with like neighbours, and to about 0.03 electron. A positive imbalance makes Vzz more positive, but uneven p orbitals, which aren't counted, often outweigh it.", "The isomer shift is against Ir metal, from the density at the nucleus by a straight line that is fitted to the measured shifts of 7 sites. So few sites make the known error itself unsure, and five of them are complex ions, which we calculated in salts of our own choice."]}, "run_times": {"this_property": ["r²SCAN single point with electric field gradients (11 atoms, 1,152 k-points): 1.9 min on 4 vCPUs (Intel Xeon).", "r²SCAN single point with electric field gradients on a coarser k-mesh as a check (11 atoms, 480 k-points): 44 s on 4 vCPUs (Intel Xeon).", "r²SCAN single point (11 atoms, 480 k-points): 26 s on 4 vCPUs (AMD EPYC).", "Together these used 12 vCPU-minutes."]}}